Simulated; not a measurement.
{"material": "LaScO₃/Sr₀.₅Ca₀.₅Zr₀.₇₅Ti₀.₂₅O₃ on Sr₀.₅Ca₀.₅Zr₀.₇₅Ti₀.₂₅O₃(001)", "family": "junctions of perovskite oxides", "design": {"substrate": "Sr0.5Ca0.5Zr0.75Ti0.25O3", "face": "001", "first": "LaScO3", "second": "Sr0.5Ca0.5Zr0.75Ti0.25O3"}, "junction": "LaScO₃/Sr₀.₅Ca₀.₅Zr₀.₇₅Ti₀.₂₅O₃ on Sr₀.₅Ca₀.₅Zr₀.₇₅Ti₀.₂₅O₃(001)", "structure": "perovskite", "substrate": "Sr₀.₅Ca₀.₅Zr₀.₇₅Ti₀.₂₅O₃", "face": "(001)", "method": {"program": "dft", "version": "0.2.0 for most permittivities and relaxations of superlattices", "settings": "PAW at 520 eV. Each layer is relaxed in r²SCAN as a strained bulk crystal. Its band edges are those of a dielectric-dependent hybrid, which is PBE0 with its share of exact exchange set once to the inverse of the layer's electronic permittivity in r²SCAN. r²SCAN adds the shifts from a finer k-mesh and from spin–orbit coupling. The potentials at the atoms of an r²SCAN superlattice line up the two layers, whose middles are held while the interfaces relax, and the barriers are the mean of its two interfaces'."}, "check_against_measurements": {"summary": "The barrier for holes was compared with five measured junctions (Schafranek et al., 2011; Treske et al., 2015; Baniecki et al., 2017; Kim et al., 2019; Hoffmann et al., 2026), which are too few for a verdict. Two of the five are photoemission values that their authors think 0.3 and 0.4 eV too small, and two more junctions were left out since laboratories disagree. Its mean error was 0.58 eV in a value, more than the measured values' mean size of 0.34 eV, and 0.43 eV in a change between two junctions, which beats predicting no change (0.73 eV) only through one of the five. Two barriers calculated as 1.1 eV were measured as 0.16 and 0.30 eV, and one calculated as −0.54 eV as 0.15 eV. HSE06, which hadn't been chosen beforehand, did better on the same five, with 0.37 eV in a value and 0.16 eV in a change. The barrier for electrons did worse than predicting no change, with a mean error of 1.2 eV on six junctions, whose values were derived from valence offsets and gaps, or from tunnelling fits that their authors call underestimates (Kim et al., 2017 and 2019; Cho et al., 2021). Alloys and the gaps are unchecked.", "properties": {"barrier for holes": {"bar": "missed, with too few cases, an error in a change of 0.43 eV, against a bar of 0.35 and 0.73 for predicting no change, and an error in a value of 0.58 eV, against a bar of 0.17", "least_change_taken_as_resolved": "0.75 eV"}}, "failed": {"barrier for electrons": "an error in a change of 0.83 eV, against a bar of 0.13 and 0.27 for predicting no change"}}, "warnings": "An alloy is one small ordered cell, the interfaces are undoped, and the atoms don't vibrate. Whether a layer could be grown, or would relax its strain, separate or take another structure, is untested. Each bulk layer keeps a centre of inversion, so a ferroelectric is calculated unpolarised. The superlattice's free planes can polarise. In five junctions with a titanate, barring their moves in the plane changed the r²SCAN line-up by up to 0.05 eV. Relaxed in the DFT code's r²SCAN, eleven alloys' lattice constants lay from 0.1% below to 0.8% above the interpolated ones, so an alloy's strains can be out by that much. Two B cations in equal amounts are in rock-salt order, whose gap may be far from a random alloy's. The layers share an AO plane at one interface and a BO₂ plane at the other, and the barriers are the mean of the two. Those planes leave no charge even where the cations' valences differ, so any electron gas is left out.", "definitions": "The barrier for electrons is the second layer's conduction edge less the first's, and that for holes is the first's valence edge less the second's. Of the four methods, the last is the result, and the only one that the check against measurements speaks of. The substrate only sets the lattice in the plane. Strain is positive under tension, against a lattice that in an alloy is interpolated linearly between calculated ones.", "barriers_from_the_first_layer_into_the_second_eV": {"r²SCAN": {"electrons": -1.597, "holes": 0.398}, "HSE06": {"electrons": -1.809, "holes": 0.413}, "dielectric-dependent hybrid": {"electrons": -1.762, "holes": 0.45}, "that hybrid with spin–orbit coupling": {"electrons": -1.77, "holes": 0.457}}, "calculated_alignment": "staggered (type II)", "layers": [{"material": "LaScO₃", "is_an_ordered_model_of_an_alloy": false, "strains_along_the_cell_vectors_in_the_plane_percent": [-1.06, -1.06], "principal_strains_in_the_plane_percent": [-1.06, -1.06], "strain_along_the_growth_percent": 0.79, "mean_bonds_A": {"Sc–O": 2.094}, "mean_B_O_B_angles_degrees": {"in the plane": 148.9, "across the plane": 149.0}, "electronic_permittivity_r2scan": 4.64, "share_of_exact_exchange": 0.215, "orbitals_of_the_edges_r2scan": {"valence": {"O 2p": 0.959, "La 5p": 0.011, "La 5d": 0.019, "La 4f": 0.006}, "conduction": {"O 2p": 0.024, "Sc 3d": 0.631, "La 5d": 0.104, "La 4f": 0.24}}, "gap_eV": {"r²SCAN": 4.466, "HSE06": 5.803, "dielectric-dependent hybrid": 6.189, "that hybrid with spin–orbit coupling": 6.188}, "structure_before_relaxing_A": {"symbols": ["O", "O", "O", "O", "O", "O", "O", "O", "O", "O", "O", "O", "Sc", "Sc", "Sc", "Sc", "La", "La", "La", "La"], "cell": [[5.672, 0.0, 0.0], [0.0, 5.672, 0.0], [0.0, 0.0, 8.1592]], "positions": [[1.2762, 1.5598, -0.203997], [4.1122, 1.2762, 0.203997], [1.5598, 4.3958, -0.203997], [4.3958, 4.1122, 0.203997], [0.283576, 0.0, 2.0398], [2.552424, 2.836, 2.0398], [1.2762, 1.5598, 4.283598], [4.1122, 1.2762, 3.875603], [1.5598, 4.3958, 4.283598], [4.3958, 4.1122, 3.875603], [-0.283576, 0.0, 6.1194], [3.119576, 2.836, 6.1194], [0.0, 0.0, 0.0], [2.836, 2.836, 0.0], [0.0, 0.0, 4.0796], [2.836, 2.836, 4.0796], [2.836, 0.0, 2.0398], [0.0, 2.836, 2.0398], [2.836, 0.0, 6.1194], [0.0, 2.836, 6.1194]]}, "structure_after_relaxing_A": {"symbols": ["O", "O", "O", "O", "O", "O", "O", "O", "O", "O", "O", "O", "Sc", "Sc", "Sc", "Sc", "La", "La", "La", "La"], "cell": [[5.672, 0.0, 0.0], [0.0, 5.672, 0.0], [0.0, 0.0, 8.170761]], "positions": [[1.164124, 1.676571, 7.74569], [4.000124, 1.159429, 0.425071], [1.671876, 4.512571, 7.74569], [4.507876, 3.995429, 0.425071], [0.544238, 0.159364, 2.04269], [2.291762, 2.995364, 2.04269], [1.164124, 1.676571, 4.510452], [4.000124, 1.159429, 3.660309], [1.671876, 4.512571, 4.510452], [4.507876, 3.995429, 3.660309], [5.127762, -0.159364, 6.128071], [3.380238, 2.676636, 6.128071], [-0.0, 0.0, -0.0], [2.836, 2.836, -0.0], [0.0, 0.0, 4.08538], [2.836, 2.836, 4.08538], [2.894109, -0.220653, 2.04269], [-0.058109, 2.615347, 2.04269], [2.777891, 0.220653, 6.128071], [0.058109, 3.056653, 6.128071]]}}, {"material": "Sr₀.₅Ca₀.₅Zr₀.₇₅Ti₀.₂₅O₃", "is_an_ordered_model_of_an_alloy": true, "strains_along_the_cell_vectors_in_the_plane_percent": [0.0, 0.0], "principal_strains_in_the_plane_percent": [0.0, 0.0], "strain_along_the_growth_percent": 0.51, "mean_bonds_A": {"Zr–O": 2.093, "Ti–O": 1.989}, "mean_B_O_B_angles_degrees": {"in the plane": 152.8, "across the plane": 153.7}, "electronic_permittivity_r2scan": 4.55, "share_of_exact_exchange": 0.22, "orbitals_of_the_edges_r2scan": {"valence": {"O 2p": 0.987}, "conduction": {"O 2p": 0.024, "Zr 4d": 0.254, "Ti 3d": 0.717}}, "gap_eV": {"r²SCAN": 3.267, "HSE06": 4.407, "dielectric-dependent hybrid": 4.876, "that hybrid with spin–orbit coupling": 4.876}, "structure_before_relaxing_A": {"symbols": ["O", "O", "O", "O", "O", "O", "O", "O", "O", "O", "O", "O", "Zr", "Zr", "Zr", "Ti", "Sr", "Ca", "Sr", "Ca"], "cell": [[5.672, 0.0, 0.0], [0.0, 5.672, 0.0], [0.0, 0.0, 8.021]], "positions": [[1.2762, 1.5598, -0.200535], [4.1122, 1.2762, 0.200535], [1.5598, 4.3958, -0.200535], [4.3958, 4.1122, 0.200535], [0.283585, 0.0, 2.00525], [2.552415, 2.836, 2.00525], [1.2762, 1.5598, 4.211035], [4.1122, 1.2762, 3.809965], [1.5598, 4.3958, 4.211035], [4.3958, 4.1122, 3.809965], [-0.283585, 0.0, 6.01575], [3.119585, 2.836, 6.01575], [0.0, 0.0, 0.0], [2.836, 2.836, 0.0], [0.0, 0.0, 4.0105], [2.836, 2.836, 4.0105], [2.836, 0.0, 2.00525], [0.0, 2.836, 2.00525], [2.836, 0.0, 6.01575], [0.0, 2.836, 6.01575]]}, "structure_after_relaxing_A": {"symbols": ["O", "O", "O", "O", "O", "O", "O", "O", "O", "O", "O", "O", "Zr", "Zr", "Zr", "Ti", "Sr", "Ca", "Sr", "Ca"], "cell": [[5.672, 0.0, 0.0], [0.0, 5.672, 0.0], [-0.022793, 0.040037, 8.061712]], "positions": [[1.08457, 1.771667, 7.605783], [3.933282, 1.102019, 0.202466], [1.715925, 4.610018, 7.859246], [4.564637, 3.94037, 0.455929], [0.383623, 0.299228, 2.024839], [2.373722, 2.831406, 2.09064], [1.241926, 1.688382, 4.406814], [4.013744, 1.296723, 3.818591], [1.635463, 4.415314, 4.243121], [4.407281, 4.023655, 3.654898], [5.265584, -0.259191, 6.036873], [3.275485, 2.880631, 5.971072], [-0.0, 0.0, -0.0], [2.836, 2.836, -0.0], [-0.011396, 0.020019, 4.030856], [2.824604, 2.856019, 4.030856], [2.862238, -0.167984, 2.059979], [-0.007646, 2.679457, 2.117015], [2.786969, 0.208021, 6.001733], [-0.015147, 3.03258, 5.944697]]}}], "superlattice": {"thicknesses_A": {"LaScO₃": 22.5, "Sr₀.₅Ca₀.₅Zr₀.₇₅Ti₀.₂₅O₃": 26.2}, "atoms_held": [1, 3, 6, 8, 11, 14, 17, 20, 23, 26, 29, 31, 34, 36, 39, 42, 45, 48, 51, 53, 56, 59, 63, 66, 70, 73, 76, 79, 82, 85, 89, 92, 95, 98, 102, 105, 108, 111, 115, 118], "structure_before_relaxing_A": {"symbols": ["O", "O", "O", "O", "O", "O", "O", "O", "O", "O", "O", "O", "O", "O", "O", "O", "O", "O", "O", "O", "O", "O", "O", "O", "O", "O", "O", "O", "O", "O", "O", "O", "O", "Sc", "Sc", "Sc", "Sc", "Sc", "Sc", "Sc", "Sc", "Sc", "Sc", "Sc", "La", "La", "La", "La", "La", "La", "La", "La", "La", "La", "La", "O", "O", "O", "O", "O", "O", "O", "O", "O", "O", "O", "O", "O", "O", "O", "O", "O", "O", "O", "O", "O", "O", "O", "O", "O", "O", "O", "O", "O", "O", "O", "O", "O", "O", "O", "O", "O", "O", "O", "Zr", "Zr", "Zr", "Zr", "Zr", "Zr", "Zr", "Zr", "Zr", "Zr", "Ti", "Ti", "Ti", "Sr", "Sr", "Sr", "Ca", "Ca", "Ca", "Sr", "Sr", "Sr", "Sr", "Ca", "Ca", "Ca"], "cell": [[5.672, 0.0, 0.0], [0.0, 5.672, 0.0], [-0.074077, 0.13012, 48.670157]], "positions": [[1.090047, 1.806691, 48.245086], [1.164124, 1.676571, 7.74569], [1.164124, 1.676571, 15.916451], [4.000124, 1.159429, 8.595832], [4.000124, 1.159429, 16.766593], [1.597799, 4.642691, 48.245086], [1.671876, 4.512571, 7.74569], [1.671876, 4.512571, 15.916451], [4.507876, 3.995429, 8.595832], [4.507876, 3.995429, 16.766593], [0.544238, 0.159364, 2.04269], [0.544238, 0.159364, 10.213451], [0.544238, 0.159364, 18.384212], [2.291762, 2.995364, 2.04269], [2.291762, 2.995364, 10.213451], [2.291762, 2.995364, 18.384212], [1.164124, 1.676571, 4.510452], [1.164124, 1.676571, 12.681213], [1.164124, 1.676571, 20.851974], [4.000124, 1.159429, 3.660309], [4.000124, 1.159429, 11.83107], [4.000124, 1.159429, 20.001831], [1.671876, 4.512571, 4.510452], [1.671876, 4.512571, 12.681213], [1.671876, 4.512571, 20.851974], [4.507876, 3.995429, 3.660309], [4.507876, 3.995429, 11.83107], [4.507876, 3.995429, 20.001831], [5.127762, 5.512636, 6.128071], [5.127762, 5.512636, 14.298832], [3.380238, 2.676636, 6.128071], [3.380238, 2.676636, 14.298832], [3.380238, 2.676636, 22.469593], [0.0, -0.0, 0.0], [0.0, 5.672, 8.170761], [0.0, 5.672, 16.341522], [2.836, 2.836, 8.170761], [2.836, 2.836, 16.341522], [0.0, 5.672, 4.08538], [0.0, 5.672, 12.256141], [0.0, 5.672, 20.426902], [2.836, 2.836, 4.08538], [2.836, 2.836, 12.256141], [2.836, 2.836, 20.426902], [2.894109, 5.451347, 2.04269], [2.894109, 5.451347, 10.213451], [2.894109, 5.451347, 18.384212], [5.613891, 2.615347, 2.04269], [5.613891, 2.615347, 10.213451], [5.613891, 2.615347, 18.384212], [2.777891, 0.220653, 6.128071], [2.777891, 0.220653, 14.298832], [0.058109, 3.056653, 6.128071], [0.058109, 3.056653, 14.298832], [0.058109, 3.056653, 22.469593], [1.101665, 1.741639, 24.029092], [1.078872, 1.781676, 32.090804], [1.056079, 1.821713, 40.152516], [3.927584, 1.112028, 24.687487], [3.904791, 1.152065, 32.749199], [3.881998, 1.192102, 40.810911], [3.933282, 1.102019, 0.202466], [1.73302, 4.57999, 24.282555], [1.710227, 4.620027, 32.344267], [1.687434, 4.660064, 40.405979], [4.558939, 3.950379, 24.94095], [4.536146, 3.990416, 33.002662], [4.513353, 4.030453, 41.064374], [4.564637, 3.94037, 0.455929], [0.377925, 0.309237, 26.50986], [0.355132, 0.349274, 34.571572], [0.332339, 0.389311, 42.633284], [2.368024, 2.841415, 26.575661], [2.345231, 2.881452, 34.637373], [2.322438, 2.921489, 42.699085], [1.236228, 1.698391, 28.891835], [1.213435, 1.738428, 36.953547], [1.190642, 1.778465, 45.015259], [4.008046, 1.306732, 28.303612], [3.985253, 1.346769, 36.365324], [3.96246, 1.386806, 44.427036], [1.629765, 4.425323, 28.728142], [1.606972, 4.46536, 36.789854], [1.584179, 4.505397, 44.851566], [4.401583, 4.033664, 28.139919], [4.37879, 4.073701, 36.201631], [4.355997, 4.113738, 44.263343], [5.282679, 5.382781, 22.460182], [5.259886, 5.422818, 30.521894], [5.237093, 5.462855, 38.583606], [5.2143, 5.502892, 46.645318], [3.269787, 2.89064, 30.456093], [3.246994, 2.930677, 38.517805], [3.224201, 2.970714, 46.579517], [-0.005698, 5.682009, 24.485021], [-0.028491, 5.722046, 32.546733], [-0.051284, 5.762083, 40.608445], [2.830302, 2.846009, 24.485021], [2.807509, 2.886046, 32.546733], [2.784716, 2.926083, 40.608445], [2.836, 2.836, 0.0], [-0.017094, 5.702028, 28.515877], [-0.039887, 5.742065, 36.577589], [-0.06268, 5.782102, 44.639301], [2.818906, 2.866028, 28.515877], [2.796113, 2.906065, 36.577589], [2.77332, 2.946102, 44.639301], [2.85654, 5.514025, 26.545], [2.833747, 5.554062, 34.606712], [2.810954, 5.594099, 42.668424], [-0.013344, 2.689466, 26.602036], [-0.036137, 2.729503, 34.663748], [-0.05893, 2.76954, 42.72546], [2.804064, 0.177993, 22.425042], [2.781271, 0.21803, 30.486754], [2.758478, 0.258067, 38.548466], [2.735685, 0.298104, 46.610178], [-0.020845, 3.042589, 30.429718], [-0.043638, 3.082626, 38.49143], [-0.066431, 3.122663, 46.553142]]}, "structure_after_relaxing_A": {"symbols": ["O", "O", "O", "O", "O", "O", "O", "O", "O", "O", "O", "O", "O", "O", "O", "O", "O", "O", "O", "O", "O", "O", "O", "O", "O", "O", "O", "O", "O", "O", "O", "O", "O", "Sc", "Sc", "Sc", "Sc", "Sc", "Sc", "Sc", "Sc", "Sc", "Sc", "Sc", "La", "La", "La", "La", "La", "La", "La", "La", "La", "La", "La", "O", "O", "O", "O", "O", "O", "O", "O", "O", "O", "O", "O", "O", "O", "O", "O", "O", "O", "O", "O", "O", "O", "O", "O", "O", "O", "O", "O", "O", "O", "O", "O", "O", "O", "O", "O", "O", "O", "O", "Zr", "Zr", "Zr", "Zr", "Zr", "Zr", "Zr", "Zr", "Zr", "Zr", "Ti", "Ti", "Ti", "Sr", "Sr", "Sr", "Ca", "Ca", "Ca", "Sr", "Sr", "Sr", "Sr", "Ca", "Ca", "Ca"], "cell": [[5.672, 0.0, 0.0], [0.0, 5.672, 0.0], [-0.074077, 0.13012, 48.670157]], "positions": [[1.002131, 1.9187, 48.263615], [1.164124, 1.676571, 7.74569], [1.162372, 1.677319, 15.908433], [4.000124, 1.159429, 8.595832], [3.996113, 1.155821, 16.755848], [1.680453, 4.73253, 48.444505], [1.671876, 4.512571, 7.74569], [1.670891, 4.512889, 15.911652], [4.507876, 3.995429, 8.595832], [4.507505, 3.99601, 16.759699], [0.528858, 0.19219, 2.049021], [0.544238, 0.159364, 10.213451], [0.537415, 0.159938, 18.362579], [2.311218, 2.946317, 2.030989], [2.291762, 2.995364, 10.213451], [2.3006, 2.983379, 18.361245], [1.169862, 1.677904, 4.521383], [1.164124, 1.676571, 12.681213], [1.134358, 1.685823, 20.781171], [4.006077, 1.17115, 3.672977], [4.000124, 1.159429, 11.83107], [4.004868, 1.173005, 19.991504], [1.675219, 4.516551, 4.489036], [1.671876, 4.512571, 12.681213], [1.600649, 4.448731, 20.764999], [4.502456, 4.003804, 3.66223], [4.507876, 3.995429, 11.83107], [4.48424, 4.000429, 20.007533], [5.128709, 5.511784, 6.129246], [5.127762, 5.512636, 14.298832], [3.379696, 2.681093, 6.12958], [3.380238, 2.676636, 14.298832], [3.34209, 2.770794, 22.491995], [0.023906, 0.003159, -0.017126], [0.0, 5.672, 8.170761], [-0.003427, 5.673912, 16.331484], [2.836, 2.836, 8.170761], [2.837313, 2.835434, 16.333332], [-0.003076, 5.678799, 4.085508], [0.0, 5.672, 12.256141], [0.005506, 5.669584, 20.386502], [2.841475, 2.836165, 4.094196], [2.836, 2.836, 12.256141], [2.814628, 2.831434, 20.395354], [2.881729, 5.459325, 2.052927], [2.894109, 5.451347, 10.213451], [2.888278, 5.45349, 18.37648], [5.60872, 2.619219, 2.040201], [5.613891, 2.615347, 10.213451], [5.616365, 2.622095, 18.376126], [2.777196, 0.220256, 6.127622], [2.777891, 0.220653, 14.298832], [0.057819, 3.057363, 6.130235], [0.058109, 3.056653, 14.298832], [0.049114, 3.053784, 22.337947], [1.123774, 1.721841, 24.092897], [1.078872, 1.781676, 32.090804], [1.057912, 1.818845, 40.14855], [3.942528, 1.124117, 24.811951], [3.904791, 1.152065, 32.749199], [3.8831, 1.194534, 40.814214], [3.993691, 1.196494, 0.412411], [1.675955, 4.521186, 24.192923], [1.710227, 4.620027, 32.344267], [1.686756, 4.656709, 40.398171], [4.569429, 3.943163, 24.950541], [4.536146, 3.990416, 33.002662], [4.509555, 4.028561, 41.062812], [4.472659, 4.034998, 0.472856], [0.40536, 0.279174, 26.527495], [0.355132, 0.349274, 34.571572], [0.339093, 0.382426, 42.633116], [2.344987, 2.883761, 26.607932], [2.345231, 2.881452, 34.637373], [2.31405, 2.927517, 42.696411], [1.237822, 1.694507, 28.900313], [1.213435, 1.738428, 36.953547], [1.198121, 1.780909, 45.009934], [4.01173, 1.307699, 28.298989], [3.985253, 1.346769, 36.365324], [3.96385, 1.388727, 44.391876], [1.628504, 4.42245, 28.773928], [1.606972, 4.46536, 36.789854], [1.58973, 4.499253, 44.868648], [4.400891, 4.030752, 28.153541], [4.37879, 4.073701, 36.201631], [4.353433, 4.111783, 44.263021], [5.223204, 5.500058, 22.475837], [5.249772, 5.423203, 30.529157], [5.237093, 5.462855, 38.583606], [5.205062, 5.533954, 46.643483], [3.277539, 2.880871, 30.463409], [3.246994, 2.930677, 38.517805], [3.253393, 2.922202, 46.570869], [-0.026596, 5.691633, 24.48878], [-0.028491, 5.722046, 32.546733], [-0.050123, 5.759723, 40.617206], [2.851768, 2.843699, 24.533226], [2.807509, 2.886046, 32.546733], [2.783552, 2.925165, 40.598757], [2.804307, 2.849211, -0.080358], [-0.01768, 5.694663, 28.525288], [-0.039887, 5.742065, 36.577589], [-0.062523, 5.784109, 44.664414], [2.813745, 2.867659, 28.537515], [2.796113, 2.906065, 36.577589], [2.7741, 2.936178, 44.604577], [2.846274, 5.50592, 26.585985], [2.833747, 5.554062, 34.606712], [2.81041, 5.589336, 42.66667], [-0.023863, 2.664851, 26.630343], [-0.036137, 2.729503, 34.663748], [-0.071032, 2.759601, 42.72702], [2.777358, 0.201863, 22.364285], [2.783149, 0.224085, 30.50083], [2.758478, 0.258067, 38.548466], [2.746483, 0.289681, 46.605343], [-0.01651, 3.04623, 30.440235], [-0.043638, 3.082626, 38.49143], [-0.052631, 3.146727, 46.541852]]}}, "run_times": ["r²SCAN relaxation of a strained layer in the DFT code, 4 runs (20 atoms): 45 to 135 s each on 16 vCPUs (AMD EPYC, Intel Xeon).", "r²SCAN bands and permittivity of a strained layer in the DFT code, 2 runs (20 atoms): 107 to 158 s each on 16 vCPUs (AMD EPYC, Intel Xeon).", "r²SCAN, HSE06, dielectric-dependent hybrid and spin–orbit levels of a strained layer in the DFT code, 2 runs (20 atoms): 240 to 427 s each on 16 vCPUs (Intel Xeon).", "r²SCAN relaxation of the superlattice (120 atoms): 448 s on 16 vCPUs (Intel Xeon)."]}